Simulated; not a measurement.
{"formula": "VNi2", "space_group": "Immm", "property": "surface energy and work function", "of": {"face": "(0 0 1)", "termination": "Ni, with V at 1.27 Å beneath it as cut"}, "method": {"name": "r²SCAN on a slab", "program": "dft", "known_error": "In our r²SCAN tests, work functions were 0.2 eV too low on average and up to 0.7 (37 faces of 16 crystals), and five elements' mean surface energies within 21% of measurement; compounds' are untested."}, "notes": ["The slab has no spin, so any moment that Ni would take up at the face is left out.", "The surface stress is rough: in our test on one face of a metal, it went from 0.8 to 1.9 N/m with the mesh and the thickness.", "The cut breaks 45.3 Ni–Ni (2.49 Å) and 22.6 V–Ni (2.50 Å) bonds per nm², for the two new faces together.", "The slab is bare and stoichiometric. A learned potential (PET-OMat) chose its cut and starting positions, from which r²SCAN relaxed it. A reconstruction may have been missed, and no other thickness was tried."], "values": {"surface_energy_J_per_m2": 3.02, "work_function_eV": 4.92, "tensile_surface_stress_averaged_over_directions_N_per_m": 2.2, "outer_atoms_move_out_from_slab_middle_A": {"Ni": -0.06}}, "structure": {"cell": {"a": 2.501, "b": 3.534, "c": 7.535}, "sites": [["V", "2a", 0, 0, 0], ["Ni", "4i", 0, 0, 0.3318]], "relaxed_in": "r²SCAN", "starting_structure": "a measured one from the Crystallography Open Database", "slab": {"atoms": 12, "thickness_A": 15.1, "surface_cell": {"a": 2.5, "b": 3.53, "gamma": 90.0}}}, "ground_state": {"method": "r²SCAN", "program": "dft", "energy_above_hull_meV_per_atom": 0, "magnetic_order": "none"}, "run_times": {"this_property": ["The learned potential PET-OMat, screening and relaxations of candidate slabs, 3 runs (at most 112 atoms): from 21 s (1 face) to 71 s (13 faces) on 16 vCPUs, summing to 1.9 min.", "r²SCAN relaxation in a fixed cell, 3 runs (cell with vacuum): from 58 s (12 atoms, 165 k-points, 4 steps) to 3.0 min (24 atoms, 81 k-points, 7 steps) on 16 vCPUs, summing to 5.1 min.", "r²SCAN single point, 3 runs (cell with vacuum): from 13 s (12 atoms, 352 k-points) to 65 s (15 atoms, 286 k-points) on 16 vCPUs, summing to 1.8 min.", "r²SCAN single point, 3 runs (3 atoms): from 45 s (5,408 k-points) to 93 s (6,336 k-points) on 4 vCPUs (AMD EPYC), summing to 3.1 min.", "Together these used 2.6 vCPU-hours.", "These runs were for 3 cuts of its faces together."]}}